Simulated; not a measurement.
{"formula": "Y2CrFe", "space_group": "R3m", "property": "electric field gradients and quadrupole couplings", "method": {"name": "r²SCAN", "program": "dft", "known_error": "In our tests on 74 crystals, none a known magnet or with a U, 83 quadrupole couplings lay typically 10% from the measured ones, but small ones can be far off, and in four salts with nearly degenerate d orbitals Fe's Mössbauer splittings were mostly 1.6 to 3 times too large."}, "notes": ["The gradients are for atoms at rest. Vzz is the tensor's principal value of largest size. A coupling is the size of eQVzz/h, for the isotope's tabulated quadrupole moment Q (Stone, IAEA, INDC(NDS)-0833, 2021). A site's number counts its element's sites in the structure's order.", "The gradients are those of the magnetic state, whose order, uneven filling of the orbitals or slight distortion can give a site a gradient or an asymmetry that the structure's symmetry forbids. Where it makes a site's atoms differ, the largest is given. An NQR line leaves out the hyperfine field of that order, which would split it.", "The remaining notes are on the crystal's structure and ground state.", "r²SCAN puts the magnetic metals Cr, Fe and Co too low in energy beside many of their compounds, so one that has been made can seem unstable, most of all where that element is among its competing phases.", "r²SCAN can give a metal moments that are too large, or that the real one lacks, and can choose the wrong order."], "caution": "Some of these results are doubtful; see the notes after them.", "values": {"sites": {"Y1": {"Vzz_1e21_V_per_m2": 1.68, "asymmetry": 0.0}, "Y2": {"Vzz_1e21_V_per_m2": 1.0, "asymmetry": 0.0}, "Cr": {"Vzz_1e21_V_per_m2": 0.78, "asymmetry": 0.0, "Vzz_axis": "along c", "isotope": "53Cr", "quadrupole_coupling_size_MHz": 2.83, "highest_NQR_line_MHz": 1.41}, "Fe": {"Vzz_1e21_V_per_m2": 0.23, "asymmetry": 0.0}}}, "structure": {"cell": {"a": 3.938, "c": 21.709}, "sites": [["Y", "3a", 0, 0, 0], ["Y", "3a", 0, 0, 0.1954], ["Cr", "3a", 0, 0, 0.4269], ["Fe", "3a", 0, 0, 0.7733]], "relaxed_in": "r²SCAN", "starting_structure": "a calculated one from the Alexandria database"}, "ground_state": {"method": "r²SCAN", "program": "dft", "energy_above_hull_meV_per_atom": 227, "magnetic_order": "antiferromagnetic", "kind_of_order_is_decided_in_this_method": false}, "notes_on_the_results": {"notes": ["By Löwdin's projections, Cr's d orbitals hold 5.10 electrons, and dxy + dx²−y² − (dxz + dyz)/2 − dz² is +0.03, with z along the axis of Vzz. These counts move charge from anions to cations, so they compare only between sites with like neighbours, and to about 0.03 electron. A positive imbalance makes Vzz more positive, but uneven p orbitals, which aren't counted, often outweigh it.", "At Y1, Y2 and Fe, a coarser mesh of k-points may change the gradient by up to a quarter, or by 0.04 × 10²¹ V/m² where it is small.", "The remaining notes are on the crystal's structure and ground state.", "The magnetic order is undecided, since the lowest states are too close to rank with confidence."]}, "run_times": {"this_property": ["r²SCAN single point with electric field gradients, 2 runs (8 atoms, spin-polarised): 52 s (2,312 k-points) and 76 s (1,024 k-points) on 16 vCPUs.", "r²SCAN single point (8 atoms, 1,323 k-points, spin-polarised): 27 s on 16 vCPUs (AMD EPYC).", "Together these used 41 vCPU-minutes."]}}